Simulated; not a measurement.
{"formula": "Ra2MnF6", "space_group": "P-3m1", "property": "effective masses", "method": {"name": "r²SCAN+U without spin–orbit coupling or phonons, as the bare bands' conductivity masses, averaged over each edge's carriers at 300 K", "program": "The DFT code and BoltzTraP2 26.3.1"}, "notes": ["A carrier's mass is the harmonic mean over directions.", "The distance to the next band is the least at one k-point, among the states within 0.1 eV of the edge.", "The masses are averaged over magnetic domains.", "The moments are held in their order, which a real crystal may have lost at 300 K. Another order, even of nearly the same energy, can halve or double a heavy mass.", "Values are capped at 50 mₑ. A heavier mass is only rough, and the interpolation's noise can make it far too light.", "These masses can depend strongly on the U, and with the same U two codes differed by a quarter in one of our tests. Real carriers in such a crystal may hop as small polarons, which are left out.", "The remaining notes are on the crystal's structure and ground state.", "Nearly all the compounds of Ra from which the hull is built are copies of like elements' compounds, so a missing competing phase is likelier than usual.", "In our tests on five chlorides and bromides, the gap in r²SCAN with a U was up to 1.5 eV too narrow. We have tested no fluoride, whose gap may be several eV too narrow.", "r²SCAN+U can choose the wrong magnetic order, or give one to a crystal that really has none."], "caution": "Some of these results are doubtful; see the notes after them.", "values": {"electron_mass_mₑ": 0.41, "electron_masses_by_direction_mₑ": {"in the ab plane": 0.39, "along c": 0.45}, "electron_density_of_states_mass_mₑ": 0.4, "effective_density_of_conduction_states_at_300_K_per_cm3": 6.4e+18, "distance_to_the_next_conduction_band_of_its_spin_eV": 0.84, "hole_mass_mₑ": 16, "hole_masses_by_direction_mₑ": {"in the ab plane": 11, "along c": "over 50"}, "hole_density_of_states_mass_mₑ": 19, "effective_density_of_valence_states_at_300_K_per_cm3": 2e+21, "distance_to_the_next_valence_band_of_its_spin_eV": 0.0}, "structure": {"cell": {"a": 6.025, "c": 4.596}, "sites": [["Ra", "2d", "1/3", "2/3", 0.2696], ["Mn", "1a", 0, 0, 0], ["F", "6i", 0.1742, 0.8258, 0.7656]], "relaxed_in": "r²SCAN+U (U = 1.7 eV on Mn)", "starting_structure": "a guess, made by putting other elements into another crystal's structure, with its cell estimated from like compounds, by learned potentials and a fit to DFT's volumes"}, "ground_state": {"method": "r²SCAN+U", "program": "dft", "energy_above_hull_meV_per_atom": 0, "magnetic_order": "antiferromagnetic", "kind_of_order_is_decided_in_this_method": false}, "notes_on_the_results": {"notes": ["Holes: 10.6 mₑ in the ab plane and 270 along c, with a harmonic mean of 15.6. Their density-of-states mass, with all bands and valleys, is 18.7 mₑ. At the edge's own wavevector, the next band of its spin lies 0.10 eV lower. Among the states within 0.1 eV of the edge, that vertical distance falls to zero.", "The magnetic cell is twice as large as the crystal's primitive cell. That folds the bands, so the next band can be the same one, brought from another wavevector.", "The remaining notes are on the crystal's structure and ground state.", "The magnetic order is undecided, since the lowest states are too close to rank with confidence.", "The gap depends on the order: in r²SCAN+U and on the same k-points, another state, with a net moment of 5.0 μB per formula unit, has a gap that is 0.18 eV narrower."], "on_the_method": {"known_error": "We have no test on magnets or on bands as narrow as its holes', whose masses depend strongly on the functional and the U, and whose real carriers often hop as small polarons."}}, "run_times": {"this_property": ["r²SCAN+U single point with band energies, 7 runs (18 atoms, 144 k-points, spin-polarised): from 24 s (bands at 52 k-points) to 1.7 min (bands at 295 k-points) on 16 vCPUs, summing to 7.2 min.", "BoltzTraP2, band interpolation and Boltzmann transport (18 atoms, 6 bands, 518 irreducible k-points): 16 s on 4 vCPUs (AMD EPYC).", "Together these used 1.9 vCPU-hours."]}}